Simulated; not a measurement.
{"formula": "ZnInGaO4", "space_group": "Cmcm", "property": "core-level shift in X-ray photoemission", "of": {"line": "Ga 2p", "reference": "gallium, in space group 64"}, "method": {"name": "r²SCAN without spin–orbit coupling, with a core electron taken out of one atom in a supercell of 56 atoms, and the valence electrons relaxed (ΔSCF). Our own script subtracts the reference crystal's result", "program": "VASP 6.6.1, with our DFT code and pydefect 0.10.1 for a charged supercell's images", "known_error": "In our tests on 16 lines of oxides with a gap, 11 shifts were 0.4 to 1.5 eV above the measured ones, by 1.1 on average, and the others, which were Ti's and those of the narrow-gap Bi₂O₂Se, were up to 0.8 below them."}, "notes": ["The hole leaves the supercell charged. The screening part includes a correction of +0.57 eV for its periodic images, with the electrons' permittivity of 4.0 to 4.2 that our DFT code gives in r²SCAN.", "Counted from the valence band's top, as the known error's measurements of such crystals are too, a shift tells as much of that top as of the atom's charge. Counted from the Fermi level, as most spectra are, the line would lie higher by up to that top's real distance from the conduction band. The top is r²SCAN's, whose error differs between kinds of state, so a small shift between two crystals with unlike tops may be the functional's.", "A positive shift is a higher binding energy than the reference's. The initial-state part is from the level's depth in the ground state, and the screening part is positive where the hole is screened less well than in the reference. Satellites, vibrations and surfaces are left out.", "The level's depth is from the crystal's own cell, and the screening part from two runs of the supercell with the same settings, with the hole and without. There the hole's atom is a species of its own, and the others may have softer PAW files.", "The reference was calculated at its measured structure.", "The remaining notes are on the crystal's structure and ground state.", "The gap of an oxide of Zn, Cd, In or tetravalent Sn in r²SCAN is often half the real one."], "caution": "The crystal's structure or ground state is in some doubt; see the notes after the results.", "values": {"binding_energy_from_the_valence_band_top_eV": 1115.68, "binding_energy_shift_eV": -0.72, "initial_state_part_eV": -2.76, "screening_part_eV": 2.03, "counted_from": "the valence band's top", "reference_counted_from": "the Fermi level"}, "structure": {"cell": {"a": 5.797, "b": 8.96, "c": 6.419}, "sites": [["Zn", "4c", 0, 0.3383, 0.25], ["In", "4a", 0, 0, 0], ["Ga", "4c", 0, 0.6536, 0.25], ["O", "8f", 0, 0.2367, 0.5119], ["O", "8g", 0.2389, 0.5086, 0.25]], "relaxed_in": "r²SCAN", "starting_structure": "a calculated one from the Alexandria database"}, "ground_state": {"method": "r²SCAN", "program": "our DFT code", "energy_above_hull_meV_per_atom": 62, "magnetic_order": "none"}, "notes_on_the_results": {"notes": ["The remaining notes are on the crystal's structure and ground state.", "Another structure of this formula, one from the Materials Project in space group R3m, lies 40 meV per atom below the crystal."]}, "run_times": {"this_property": ["Our DFT code, r²SCAN DFPT permittivity and Born charges with their ground state (14 atoms, 128 k-points, further k-points of its own for the field's response): 38 s on 16 vCPUs (AMD EPYC).", "pydefect, image-charge correction: 2 s on 4 vCPUs (AMD EPYC).", "Its runs, timed or not, include those on its reference."]}}